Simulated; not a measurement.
{"formula": "Sc3NiPd2", "space_group": "P4/mmm", "property": "phonon-limited electrical resistivity", "method": {"name": "Harmonic phonons and their coupling to the electrons by linear response in r²SCAN, without spin–orbit coupling, and then the Boltzmann equation, whose result our own script scales to the converged plasma energy", "program": "dft", "known_error": "In our tests it gave 0.35 to 1.6 times the measured resistivities of 37 compounds, and typically 0.85 times."}, "notes": ["Ni and Pd are ordered here on sites with like surroundings, over which a real sample may mix them at random. The resistivity is the ordered model's. Scattering by disorder is left out, and can far outweigh the phonons', so the disordered alloy's may be many times higher.", "The mesh of phonons stands for a supercell 13 Å wide. The electrons' smearing of 0.4 eV, with which the phonons were calculated, can hide a weak charge-density wave. For the sums over the Fermi surface, the phonons and their coupling were interpolated onto a much denser mesh.", "The resistivity that is given without an axis is the inverse of the conductivity's mean over directions, the mean free path is a mean too, and the plasma energy a root mean square.", "In our tests on 20 superconductors, λ in r²SCAN was typically 1.5 times the value inferred from experiment."], "caution": "Some of these results are doubtful; see the notes after them.", "values": {"resistivity_300K_microohm_cm": 12, "resistivity_by_axis_300K_microohm_cm": {"a": 11, "c": 12}, "resistivity_rise_300K_percent_per_K": 0.35, "resistivity_77K_microohm_cm": 2.3, "resistivity_of_8nm_wire_along_best_of_three_axes_300K_microohm_cm": 16, "current_weighted_mean_free_path_300K_nm": 7.8, "drude_lifetime_300K_fs": 11, "electronic_thermal_conductivity_by_wiedemann_franz_300K_W_per_m_K": 63, "plasma_energy_eV": 6.3, "plasma_energy_by_axis_eV": {"a": 6.3, "c": 6.3}, "root_mean_square_fermi_speed_1e6_m_per_s": 0.65, "states_of_both_spins_at_fermi_level_per_eV_per_atom": 0.61, "electron_phonon_coupling_lambda": 0.35, "transport_electron_phonon_coupling": 0.42, "phonon_energy_below_which_half_of_the_transport_coupling_lies_meV": 9.7, "phonon_energy_below_which_half_of_the_resistivity_at_77K_lies_meV": 9.2}, "structure": {"cell": {"a": 3.235, "c": 9.816}, "sites": [["Sc", "1a", 0, 0, 0], ["Sc", "2g", 0, 0, 0.3438], ["Ni", "1d", 0.5, 0.5, 0.5], ["Pd", "2h", 0.5, 0.5, 0.1701]], "relaxed_in": "r²SCAN", "starting_structure": "a calculated one from the Alexandria database"}, "ground_state": {"method": "r²SCAN", "program": "dft", "energy_above_hull_meV_per_atom": 4, "magnetic_order": "none"}, "notes_on_the_results": {"notes": ["In μΩ cm, the resistivity is 1207 times the transport coupling, λ_tr, over the square of the plasma energy in eV, times 0.98 for how fully 300 K excites the phonons, and times 0.92 for the rest: the current favours the states that scatter least, and the bands change within kT of the Fermi level. The rise with temperature and the value at 77 K are by Ziman's formula, which at 77 K lay 10 to 80% above the full Boltzmann equation in our tests.", "The wire is a square one along a, the best of three directions at right angles, whose walls scatter every electron diffusely. Wires in other directions may differ: in our two tests on cubic metals, they gave up to 7% more in NiAl, and about twice as much in ReO₃.", "The mean free path isn't scaled to the converged plasma energy, and its convergence with the mesh for the Fermi surface wasn't checked. With an eighth of the points on the mesh for the Fermi surface, the resistivity comes out 1% lower, and changes by up to 2% along single directions, and the wire's differs by 1%. The full mesh's density of states is within 3% of the converged one. The phonons' own mesh wasn't refined. At q = (0, 0, 0.5), q = (0.5, 0, 0.5) and q = (0.5, 0.5, 0.5) in the reciprocal axes of the cell that is given, where a distortion would double the primitive cell, the phonons are merely interpolated, so an instability there could be missed."]}, "run_times": {"this_property": ["r²SCAN single point, 2 runs (6 atoms): 6 s (100 k-points) and 15 s (864 k-points) on 4 vCPUs (Intel Xeon).", "r²SCAN relaxation (6 atoms, 384 k-points, 5 steps): 16 s on 4 vCPUs (Intel Xeon).", "r²SCAN relaxation (6 atoms, 864 k-points, 5 steps): 15 s on 16 vCPUs (Intel Xeon).", "r²SCAN DFPT electron–phonon coupling with its ground state, Boltzmann resistivity and Eliashberg equations (6 atoms, 432 k-points, 16-point q-mesh, 8,192-point fine k- and q-mesh): 31 min on 60 vCPUs (Intel Xeon).", "Together these used 31 vCPU-hours."]}}